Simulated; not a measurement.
{"formula": "LaYZr2", "space_group": "P4mm", "property": "orbital make-up of the electronic states", "method": {"name": "r²SCAN, with Löwdin's projections of the states", "program": "our DFT code", "known_error": "In our tests on 61 crystals, our DFT code and VASP agreed within 0.05 eV on a centre and 1 point on a share nine times in ten, but another choice of orbitals often changes a share by 10 to 60% of itself, and typically moves a centre by 0.1 eV, or by 0.3 for an early metal's d and 0.7 for a metal's p."}, "notes": ["Our DFT code projects the states on free atoms' orbitals, made orthogonal by Löwdin's method, and our own script averages over energy, so counts and shares are approximate.", "A shell's centre is the mean energy of the middle 80% of its filled states, over all its element's atoms, and its marks are the means around their 10% and 90% points. Its count includes its share of the bonds, so a formally empty shell has one too.", "Energies are from the Fermi level, and states are counted down to −12 eV, or −17 for La 5d, Y 4d and Zr 4d. A shell may have gaps between its marks, so its centre is a mean and needn't be a level. Weight in a distant band can pull a mark far out, and the centre too.", "Densities of states are of both spins, and are converged to about 5%, except beside narrow peaks and in dips. Those at the Fermi level are averaged over about 0.1 eV, so beside a steep edge they take in its tail.", "The rest of the states lies in shells that aren't named, such as most elements' outer s, or in no orbital, as between the atoms. Most metals' empty p shells aren't projected on, so their neighbours' counts and shares take in part of that weight.", "The d shells of La and Y are wide enough to take in part of the neighbours' states, so their weight in the filled states and at the Fermi level can be too high.", "The f shell of La is empty in the free atom, so its count is mixed in from other states, and its weight in the filled states and at the Fermi level depends much on the projection."], "caution": "The crystal's structure or ground state is in some doubt; see the notes after the results.", "structure": {"cell": {"a": 3.889, "c": 7.787}, "sites": [["La", "1a", 0, 0, 0], ["Y", "1b", 0.5, 0.5, 0.3308], ["Zr", "1a", 0, 0, 0.5746], ["Zr", "1b", 0.5, 0.5, 0.7383]], "relaxed_in": "r²SCAN", "starting_structure": "a calculated one from the Alexandria database"}, "values": {"filled_shells": {"La 5d": {"electrons_per_atom": 2.5, "centre_eV": -1.14, "lower_mark_eV": -2.3, "upper_mark_eV": -0.3}, "La 4f": {"electrons_per_atom": 0.1, "centre_eV": -0.69, "lower_mark_eV": -1.7, "upper_mark_eV": -0.1}, "Y 4d": {"electrons_per_atom": 2.0, "centre_eV": -1.01, "lower_mark_eV": -2.1, "upper_mark_eV": -0.2}, "Zr 4d": {"electrons_per_atom": 3.1, "centre_eV": -1.04, "lower_mark_eV": -2.1, "upper_mark_eV": -0.2}}, "states_at_the_fermi_level_per_eV_per_atom": 1.04, "mean_states_per_eV_per_atom_in_ranges_from_the_fermi_level": {"−1.5 to 0 eV": 1.41, "−0.3 to 0 eV": 1.34, "0 to 0.3 eV": 1.14, "0 to 1.5 eV": 1.41}, "shares_at_the_fermi_level_percent": {"Zr 4d": 48, "Y 4d": 19, "La 5d": 19, "La 4f": 2, "the rest": 12}, "states_at_the_fermi_level_per_eV_per_atom_of_its_element": {"La 5d": 0.77, "La 4f": 0.091, "Y 4d": 0.8, "Zr 4d": 0.99}}, "ground_state": {"method": "r²SCAN", "program": "our DFT code", "energy_above_hull_meV_per_atom": 147, "magnetic_order": "antiferromagnetic", "kind_of_order_is_decided_in_this_method": false}, "notes_on_the_results": {"notes": ["Within 1.5 eV of the Fermi level the density of states, per eV and atom and averaged over about 0.1 eV, is highest (2.28) at −0.55 eV. It stays above half of that from −0.72 to −0.08 eV. Within 1.5 eV of the Fermi level it is lowest (0.95) at −0.80 eV.", "The remaining notes are on the crystal's structure and ground state.", "The magnetic order is undecided, since the lowest states are too close to rank with confidence. Only some starts reach its moments, and DFT often gives such a metal moments that the real one lacks, so this one's may not be real."]}, "run_times": {"this_property": ["Our DFT code, r²SCAN single point with density of states (8 atoms, 225 k-points, 1,700-point k-mesh for the density of states, spin-polarised): 81 s on 16 vCPUs (AMD EPYC)."]}}